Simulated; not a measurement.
{"formula": "InGaN2", "space_group": "Pmc2_1", "property": "shifts of the vibrations at Γ with pressure", "method": {"name": "harmonic modes at Γ, from force constants by perturbation theory in r²SCAN, in cells with 2% less and more volume, with the shape and atoms relaxed", "program": "The DFT code, with our own scripts for the modes and their slopes", "known_error": "In our tests on 14 insulators without moments, half of 62 measured slopes, all under 10 cm⁻¹ per GPa, were met within 0.4, and nine in ten within 1.1."}, "notes": ["A Grüneisen parameter is −d ln ν/d ln V, and a slope is that times the frequency over the bulk modulus, both at zero pressure and 0 K.", "In our tests, two codes' Grüneisen parameters differed by up to 0.15 for lines above 170 cm⁻¹, and mostly by up to 0.4 for those from 90 to 150, and none under 90 was compared. For a line near 90 cm⁻¹ that pressure softens fast, they were −5.9 and −4.4.", "Polar modes are taken at their transverse frequencies."], "structure": {"cell": {"a": 3.344, "b": 5.855, "c": 5.452}, "sites": [["In", "2a", 0, 0.1736, 0], ["Ga", "2b", 0.5, 0.3394, 0.499], ["N", "2a", 0, 0.1838, 0.6014], ["N", "2b", 0.5, 0.3573, 0.1423]], "relaxed_in": "r²SCAN", "starting_structure": "an ordered model of a disordered alloy, made by putting other elements into a structure from the Materials Project or the Crystallography Open Database and relaxing it with the learned potential PET-OMat"}, "values": {"highest_mode_slope_cm-1_per_GPa": 5.6, "highest_mode_gruneisen_parameter": 1.4, "least_gruneisen_parameter_of_modes_from_50_cm-1": -0.8, "modes": [{"frequency_cm-1": 92, "symmetry": "A2", "allowed_in": "Raman", "gruneisen_parameter": -0.8, "slope_cm-1_per_GPa": -0.4, "kinetic_energy_and_motion": "In 92%"}, {"frequency_cm-1": 107, "symmetry": "A1", "allowed_in": "Raman and infrared", "gruneisen_parameter": -0.5, "slope_cm-1_per_GPa": -0.3, "kinetic_energy_and_motion": "In 66%, Ga 25%"}, {"frequency_cm-1": 130, "symmetry": "A2", "allowed_in": "Raman", "gruneisen_parameter": -0.4, "slope_cm-1_per_GPa": -0.3, "kinetic_energy_and_motion": "Ga 87%"}, {"frequency_cm-1": 141, "symmetry": "B2", "allowed_in": "Raman and infrared", "gruneisen_parameter": 0.5, "slope_cm-1_per_GPa": 0.4, "kinetic_energy_and_motion": "In 73%, Ga 22%"}, {"frequency_cm-1": 155, "symmetry": "B1", "allowed_in": "Raman and infrared", "gruneisen_parameter": 0.0, "slope_cm-1_per_GPa": 0.0, "kinetic_energy_and_motion": "Ga 54%, In 39%"}, {"frequency_cm-1": 193, "symmetry": "A1", "allowed_in": "Raman and infrared", "gruneisen_parameter": 0.77, "slope_cm-1_per_GPa": 0.9, "kinetic_energy_and_motion": "Ga 57%, In 38%"}, {"frequency_cm-1": 247, "symmetry": "B2", "allowed_in": "Raman and infrared", "gruneisen_parameter": 0.9, "slope_cm-1_per_GPa": 1.3, "kinetic_energy_and_motion": "Ga 54%, In 41%"}, {"frequency_cm-1": 271, "symmetry": "A1", "allowed_in": "Raman and infrared", "gruneisen_parameter": 1.25, "slope_cm-1_per_GPa": 2.1, "kinetic_energy_and_motion": "Ga 65%, In 33%"}, {"frequency_cm-1": 292, "symmetry": "B2", "allowed_in": "Raman and infrared", "gruneisen_parameter": 1.07, "slope_cm-1_per_GPa": 1.9, "kinetic_energy_and_motion": "Ga 73%, In 25%"}, {"frequency_cm-1": 479, "symmetry": "A1", "allowed_in": "Raman and infrared", "gruneisen_parameter": 1.48, "slope_cm-1_per_GPa": 4.3, "kinetic_energy_and_motion": "N 87%"}, {"frequency_cm-1": 486, "symmetry": "B1", "allowed_in": "Raman and infrared", "gruneisen_parameter": 1.74, "slope_cm-1_per_GPa": 5.1, "kinetic_energy_and_motion": "N 85%; stretches Ga–N"}, {"frequency_cm-1": 495, "symmetry": "A2", "allowed_in": "Raman", "gruneisen_parameter": 2.04, "slope_cm-1_per_GPa": 6.1, "kinetic_energy_and_motion": "N 88%; stretches Ga–N"}, {"frequency_cm-1": 511, "symmetry": "B2", "allowed_in": "Raman and infrared", "gruneisen_parameter": 1.54, "slope_cm-1_per_GPa": 4.8, "kinetic_energy_and_motion": "N 86%; stretches Ga–N"}, {"frequency_cm-1": 519, "symmetry": "A1", "allowed_in": "Raman and infrared", "gruneisen_parameter": 1.6, "slope_cm-1_per_GPa": 5.0, "kinetic_energy_and_motion": "N 90%; stretches Ga–N"}, {"frequency_cm-1": 521, "symmetry": "A2", "allowed_in": "Raman", "gruneisen_parameter": 1.23, "slope_cm-1_per_GPa": 3.9, "kinetic_energy_and_motion": "N 93%"}, {"frequency_cm-1": 525, "symmetry": "B2", "allowed_in": "Raman and infrared", "gruneisen_parameter": 1.46, "slope_cm-1_per_GPa": 4.6, "kinetic_energy_and_motion": "N 94%"}, {"frequency_cm-1": 550, "symmetry": "B1", "allowed_in": "Raman and infrared", "gruneisen_parameter": 1.41, "slope_cm-1_per_GPa": 4.7, "kinetic_energy_and_motion": "N 95%"}, {"frequency_cm-1": 600, "symmetry": "A1", "allowed_in": "Raman and infrared", "gruneisen_parameter": 1.44, "slope_cm-1_per_GPa": 5.2, "kinetic_energy_and_motion": "N 97%; stretches Ga–N"}, {"frequency_cm-1": 622, "symmetry": "B2", "allowed_in": "Raman and infrared", "gruneisen_parameter": 1.32, "slope_cm-1_per_GPa": 5.0, "kinetic_energy_and_motion": "N 96%"}, {"frequency_cm-1": 646, "symmetry": "A1", "allowed_in": "Raman and infrared", "gruneisen_parameter": 1.37, "slope_cm-1_per_GPa": 5.4, "kinetic_energy_and_motion": "N 97%; stretches Ga–N"}, {"frequency_cm-1": 662, "symmetry": "B2", "allowed_in": "Raman and infrared", "gruneisen_parameter": 1.4, "slope_cm-1_per_GPa": 5.6, "kinetic_energy_and_motion": "N 98%; stretches Ga–N"}], "bulk_modulus_GPa": 165, "percent_change_of_axes_for_1_percent_of_volume": {"a": 0.37, "b": 0.32, "c": 0.32}}, "ground_state": {"method": "r²SCAN", "program": "dft", "energy_above_hull_meV_per_atom": 33, "magnetic_order": "none"}, "notes_on_the_results": {"notes": ["A separate calculation of its harmonic spectrum, by frozen waves, found no imaginary mode at its own wavevectors.", "The remaining notes are on the crystal's structure and ground state.", "At its size, the gap in r²SCAN is typically 20 to 40% too narrow, by our tests, and can be under half the real one."]}, "run_times": {"this_property": ["r²SCAN relaxation in a fixed cell, 6 runs (8 atoms, 360 k-points): from 6 s (2 steps) to 11 s (4 steps) on 16 vCPUs (AMD EPYC), summing to 53 s.", "r²SCAN DFPT Γ-point phonons with their ground state, 3 runs (8 atoms, 224 k-points): 17 to 21 s each on 16 vCPUs (AMD EPYC), summing to 57 s.", "Together these used 29 vCPU-minutes."]}}